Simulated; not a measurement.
{"formula": "Cs2B12Cl12", "space_group": "R-3", "property": "band gap", "method": {"name": "HSE06, without phonons or spin–orbit coupling, but for the values that name the coupling", "program": "dft"}, "structure": {"cell": {"a": 9.601, "c": 45.964}, "sites": [["Cs", "6c", 0, 0, 0.1266], ["Cs", "6c", 0, 0, 0.2902], ["B", "18f", 0.0214, 0.1166, 0.5294], ["B", "18f", 0.0301, 0.911, 0.9707], ["B", "18f", 0.0349, 0.1876, 0.493], ["B", "18f", 0.0484, 0.8556, 0.007], ["Cl", "18f", 0.0188, 0.7383, 0.1818], ["Cl", "18f", 0.0359, 0.2715, 0.6518], ["Cl", "18f", 0.0436, 0.2409, 0.5601], ["Cl", "18f", 0.0619, 0.8169, 0.9397]], "relaxed_in": "r²SCAN", "starting_structure": "a calculated one from the Materials Project"}, "values": {"band_gap_eV": 4.43, "gap_type": "direct", "valence_top_at": "Γ", "conduction_bottom_at": "Γ", "least_direct_gap_eV": 4.43, "band_gap_with_spin_orbit_eV": 4.42}, "ground_state": {"method": "r²SCAN", "program": "dft", "energy_above_hull_meV_per_atom": 0, "band_gap_eV": 3.69, "magnetic_order": "none"}, "notes_on_the_results": {"notes": ["The gap with spin–orbit coupling is HSE06's, less the 0.01 eV that the coupling takes from the gap in r²SCAN on this structure."], "on_the_method": {"known_error": "In our tests on ten ionic halides to which it gave 4 to 6 eV, HSE06 was 1.1 to 2.6 eV narrower than the measured band gap."}}, "run_times": {"this_property": ["HSE06 single point with band energies (52 atoms, 4 k-points, bands at 3 k-points): 35 s on 32 vCPUs (AMD EPYC).", "r²SCAN+SOC single point with band energies (52 atoms, 16 k-points, with a search for the band edges over many further k-points): 32 s on 16 vCPUs (AMD EPYC).", "Together these used 27 vCPU-minutes.", "Of these, the runs added for a study of the band edges with spin–orbit coupling (methods run: r²SCAN+SOC) used 8.5 vCPU-minutes.", "A calculation may also rest on runs that weren't added for it."]}}